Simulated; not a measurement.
{"formula": "MgSe", "space_group": "P6_3/mmc", "property": "Bader charges", "method": {"name": "r²SCAN, with Bader's analysis of the density", "program": "our DFT code", "known_error": "In our tests on over 100 crystals, our DFT code's and VASP's mean charges of an element differed by 0.01 e in the median, and by about 0.3 e at most, in perchlorates, where our DFT code's match a calculation with all the electrons."}, "notes": ["A Bader charge is not an oxidation state: in a salt it's usually smaller, and in an alloy it also counts how the atoms share the space.", "Our own script averages the atoms' charges, and gives any maximum of the density on a bond between two like atoms of a non-metal or metalloid to those atoms.", "The remaining notes are on the crystal's structure and ground state.", "The gap in r²SCAN is typically 20 to 30% too narrow, by our tests."], "caution": "The crystal's structure or ground state is in some doubt; see the notes after the results.", "structure": {"cell": {"a": 3.846, "c": 6.416}, "sites": [["Mg", "2a", 0, 0, 0], ["Se", "2c", "1/3", "2/3", 0.25]], "relaxed_in": "r²SCAN", "starting_structure": "a calculated one from the Alexandria database"}, "values": {"mean_charges_e": {"Mg": 1.69, "Se": -1.69}, "mean_basin_volumes_Å3": {"Mg": 6.0, "Se": 35.1}}, "ground_state": {"method": "r²SCAN", "program": "our DFT code", "energy_above_hull_meV_per_atom": 24, "magnetic_order": "none"}, "notes_on_the_results": {"notes": ["The remaining notes are on the crystal's structure and ground state.", "The crystal lies 24 meV per atom above another structure of this formula, one from the Materials Project in space group P6_3mc.", "Another structure of this formula, a measured one (COD 9008673) in space group Fm-3m, lies 12 meV per atom below the crystal."]}, "run_times": {"this_property": ["Our DFT code, r²SCAN single point with Bader charges (4 atoms, 600 k-points): 5 s on 4 vCPUs (AMD EPYC)."]}}